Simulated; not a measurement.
{"formula": "Mg2CdTe3", "space_group": "Cc", "property": "large polarons", "method": {"name": "r²SCAN+rVV10, by Fröhlich's model and Feynman's solution of it, from the band masses, the Born charges and the vibrations at Γ, with the response to a field in r²SCAN", "program": "dft", "known_error": "In our tests on six simple semiconductors and halides, the electrons' coupling lay within 20% of the value that follows from measurements in five (listed by Devreese, arXiv:cond-mat/0004497) and was half of it in CuCl (whose measured phonon we took from memory), and holes, edges of d or f bands and compounds of Pb, Bi or Po weren't tested."}, "notes": ["Spin–orbit coupling is left out. Where the edge is made of the p, d or f levels of Te, it can change a mass severalfold, and the other values change with the mass.", "Masses are in electron masses, at the polar phonons' energy from each band edge, and α is the Fröhlich coupling. The model leaves out short-range forces, which can trap a carrier whatever its α.", "The remaining notes are on the crystal's structure and ground state.", "The gap in r²SCAN+rVV10 is typically 20 to 30% too narrow, by our tests.", "With spin–orbit coupling a gap in r²SCAN+rVV10 is usually too narrow, so it needn't be nearer the real one than the gap without."], "structure": {"cell": {"a": 7.917, "b": 13.711, "c": 7.922, "beta": 109.49}, "sites": [["Mg", "4a", 0, 0.0831, 0], ["Mg", "4a", 0.0019, 0.2495, 0.5001], ["Cd", "4a", 0.0016, 0.416, 1.0005], ["Te", "4a", 0.3733, 0.0853, 0.1219], ["Te", "4a", 0.375, 0.2524, 0.6272], ["Te", "4a", 0.3807, 0.4166, 0.1271]], "relaxed_in": "r²SCAN+rVV10", "starting_structure": "a calculated one from the Alexandria database"}, "values": {"electron_frohlich_coupling": 0.514, "electron_polaron_binding_meV": 14, "electron_polaron_mass_m_e": 0.19, "hole_frohlich_coupling": 1.13, "hole_polaron_binding_meV": 32, "hole_polaron_mass_m_e": 0.99, "mean_longitudinal_polar_phonon_meV": 28}, "ground_state": {"method": "r²SCAN+rVV10", "program": "dft", "energy_above_hull_meV_per_atom": 2, "magnetic_order": "none"}, "notes_on_the_results": {"notes": ["ε∞ is 5.65 and ε₀ is 8.13, and 1/ε∞ − 1/ε₀, as a mean over directions, is 0.0541. The longitudinal polar modes that screen most lie between 18 and 35 meV.", "Electrons, at Γ: the conductivity mass is 0.18, and α uses ⟨√m⟩² = 0.18. Summed over the polar modes, α is 0.51, and with a mean phonon of 28 meV the length √(ħ/2mω) is 28.0 Å. The polaron is bound by 14.3 meV, and its mass is 0.19.", "Holes, at Γ: the conductivity mass is 0.81, and α uses ⟨√m⟩² = 0.86, over 3 bands. Summed over the polar modes, α is 1.13, and with a mean phonon of 28 meV the length √(ħ/2mω) is 12.7 Å. The polaron is bound by 31.8 meV, and its mass is 0.99. By direction and band, the masses run from about 0.16 to 3.5 or more, so one mass stands for them only roughly."]}, "run_times": {"this_property": ["r²SCAN+rVV10 finite-difference Γ-point phonons with their ground state (12 atoms, 36 k-points): 13 min on 16 vCPUs (AMD EPYC).", "r²SCAN DFPT permittivity and Born charges with their ground state (12 atoms, 36 k-points, 360-point k-mesh for the field's response in a reduced basis): 6.5 min on 16 vCPUs (AMD EPYC).", "r²SCAN+rVV10 single point with band energies (12 atoms, 3×3×3 k-mesh, bands at 105 k-points): 39 s on 16 vCPUs (Intel Xeon).", "Together these used 5.4 vCPU-hours."]}}